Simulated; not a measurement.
{"formula": "ScVO3", "space_group": "Pnma", "property": "Bader charges", "method": {"name": "r²SCAN+U (U = 1 eV on V), with Bader's analysis of the density", "program": "our DFT code", "known_error": "In our tests on over 100 crystals, our DFT code's and VASP's mean charges of an element differed by 0.01 e in the median, and by about 0.3 e at most, in perchlorates, where our DFT code's match a calculation with all the electrons."}, "notes": ["A Bader charge is not an oxidation state: in a salt it's usually smaller, and in an alloy it also counts how the atoms share the space.", "Our own script averages the atoms' charges, and gives any maximum of the density on a bond between two like atoms of a non-metal or metalloid to those atoms.", "The remaining notes are on the crystal's structure and ground state.", "In our tests on oxides, the gap in r²SCAN with a U missed measured ones by 0.5 eV on average, and was about as often too wide as too narrow.", "r²SCAN+U can choose the wrong magnetic order, or give one to a crystal that really has none."], "structure": {"cell": {"a": 5.336, "b": 7.692, "c": 5.035}, "sites": [["Sc", "4c", 0.0662, 0.25, 0.4787], ["V", "4a", 0, 0, 0], ["O", "4c", 0.43, 0.25, 0.6444], ["O", "8d", 0.1946, 0.5746, 0.6868]], "relaxed_in": "r²SCAN+U (U = 1 eV on V)", "starting_structure": "a calculated one from the Materials Project"}, "values": {"mean_charges_e": {"Sc": 2.09, "V": 1.94, "O": -1.34}, "mean_basin_volumes_Å3": {"Sc": 8.6, "V": 7.7, "O": 11.8}}, "ground_state": {"method": "r²SCAN+U", "program": "our DFT code", "energy_above_hull_meV_per_atom": 35, "magnetic_order": "antiferromagnetic"}, "run_times": {"this_property": ["Our DFT code, r²SCAN+U single point with Bader charges (20 atoms, 200 k-points, spin-polarised): 33 s on 16 vCPUs (AMD EPYC)."]}}